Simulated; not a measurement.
{"material": "amorphous SiO₂/largely crystalline HfO₂ with an oxide layer of 50% B and 50% Ce", "family": "dipole layers between amorphous silica and largely crystalline hafnia", "design": {"dopant": "B", "codopant": "Ce", "share": 50}, "added_cations_1e14_per_cm2": {"B": 3.63, "Ce": 3.63}, "method": "Learned potentials made this structure. NEP89 quenched the two films, and PET-MAD relaxed them, and then, with every mass set to 25 u, melted the middle of the stack at 5000 K, held it at 3200 K for 4.5 ps, cooled it to 1400 K in 9 ps and then to 100 K, and relaxed it. r²SCAN at 500 eV (PAW, Γ point, dipole correction) then relaxed it for up to 12 steps, towards 0.12 eV/Å. Atoms tagged 0 stayed where the potentials put them, and those tagged 2 moved as one body. The undoped stacks' and crystalline oxides' values were calculated beforehand in the DFT code, with the same PAW files. A threshold shift is the vacuum step of a blank, which is the same stack with a layer of HfO₂, less this stack's.", "check_against_measurements": "This method missed its check: for six elements, differences between mean shifts were 0.32 V off, where 0.25 was allowed and predicting no change gives 0.44. That supports a large change's direction, and not its size. The other quantities are unchecked. No measured shift was compared for B. No measured shift was compared for Ce.", "limits": "There is no silicon channel, gate metal or fixed charge, and the layer was put at the interface by hand. The potentials have no explicit long-range electrostatics. PET-MAD's energies favour large dipoles more than r²SCAN's do, so it probably exaggerates differences between layers. The slab's free faces can set its gap. The melt's height is fixed by an assumed volume for each oxide, which the added thickness mostly repeats.", "note": "This is one small glass. Its step scatters from glass to glass by 0.6 to 1.2 V, depending on the layer, so only the mean of many is a prediction. A state's shares are as the DFT code divides it among the atoms, and another division would give other shares.", "zero_of_the_shifts": "The blank only adds HfO₂ to HfO₂, which should shift nothing, yet its vacuum step lies 0.26 ± 0.05 V from that of the stack with no layer, for an unknown cause. So the zero of these shifts is unsure by about that much, and those from the blank were mostly more negative than the measured ones.", "threshold_shift_of_all_cells_V": {"mean": -0.518, "standard_error": 0.064, "cells": 124, "mean_from_the_stack_with_no_layer": -0.257}, "r2SCAN": {"vacuum_step_hafnia_less_silica_eV": -0.636, "slab_gap_eV": 0.841, "highest_filled_state_shares": {"O": 0.95, "Si": 0.0, "Hf": 0.05, "Ce": 0.0, "B": 0.0}, "lowest_empty_state_shares": {"O": 0.04, "Si": 0.0, "Hf": 0.0, "Ce": 0.96, "B": 0.0}, "threshold_shift_V": -1.041, "largest_force_left_eV_per_angstrom": 0.164, "dopants": {"B": {"effective_coordination_number": 2.97, "oxygen_bond_angstrom": 1.373, "share_of_its_oxygens_on_Si": 0.17, "share_of_its_oxygens_on_Hf": 0.67}, "Ce": {"effective_coordination_number": 4.57, "oxygen_bond_angstrom": 2.212, "share_of_its_oxygens_on_Si": 0.37, "share_of_its_oxygens_on_Hf": 0.58}}, "Si_O_Si_bridges": 41, "oxygens_on_one_Si": 14, "O_O_bonds": 0}, "structure_from_the_learned_potentials": {"cell_angstrom": [10.5, 10.5, 29.0], "elements": "O O O O Si O O Si Si Si O O Si O O O O Si Si O O O O O Si Si O Si O O O O O Si Si Si O Si Si Si Si O O O O O O Si O O O O O O O O O O Si Si Si O O Si O O Si O O O Si O O O Hf O O Hf O O O Hf O O Hf O Hf Hf O O O O Hf Hf Hf O O O Hf Hf O O O O O O O Hf Hf Hf Hf O O Hf Hf O O O O Hf O O Hf Hf O Hf O Hf O O O Hf O O O O O O Hf O O O O O O O O O O O Ce O O O O B Ce Ce O B O O O B B Ce", "tags": "0100101111100111011011101001101010000000011100100110101000010000011011102121121212222122211211122112222222111111122211111211211212121212222212111111111111111111111111", "positions_angstrom": [[6.782, 2.084, 7.394], [9.615, 6.325, 10.26], [2.41, 1.189, 8.191], [6.141, 0.869, 5.154], [0.52, 0.881, 12.097], [6.708, 7.78, 6.423], [3.368, 1.66, 14.407], [8.214, 1.208, 11.458], [0.21, 5.267, 9.697], [4.422, 1.179, 13.312], [5.742, 6.119, 12.2], [4.824, 8.987, 5.275], [7.979, 6.825, 6.841], [0.848, 7.324, 13.85], [4.511, 6.137, 9.852], [9.43, 0.732, 12.422], [10.348, 5.186, 8.076], [2.239, 0.441, 9.605], [8.393, 7.182, 9.743], [9.706, 1.882, 7.797], [0.973, 0.88, 10.512], [6.015, 1.306, 13.934], [7.041, 8.786, 13.23], [5.014, 4.557, 7.591], [4.621, 2.041, 10.404], [10.426, 5.354, 6.461], [1.465, 5.712, 6.009], [5.986, 6.313, 17.073], [2.109, 9.354, 9.264], [2.702, 5.34, 8.286], [7.038, 6.306, 9.895], [10.083, 3.88, 5.904], [4.905, 3.038, 18.521], [9.359, 0.531, 8.631], [7.016, 2.098, 5.781], [4.957, 0.007, 5.882], [5.346, 5.989, 5.333], [6.513, 0.741, 8.251], [1.21, 9.049, 7.914], [5.143, 7.518, 5.942], [9.977, 2.309, 6.25], [8.254, 8.455, 10.752], [7.525, 2.543, 12.089], [1.181, 10.078, 12.792], [9.336, 6.486, 5.965], [7.905, 10.429, 8.27], [3.575, 0.806, 10.361], [2.366, 6.455, 7.16], [0.948, 1.643, 5.915], [4.653, 2.217, 12.024], [5.907, 1.461, 9.603], [7.331, 5.355, 7.03], [1.071, 2.153, 12.896], [8.602, 1.874, 5.441], [4.077, 3.496, 9.817], [1.222, 7.476, 7.705], [6.362, 3.542, 5.381], [3.753, 7.246, 6.806], [2.174, 0.802, 6.595], [6.997, 9.021, 11.643], [5.979, 4.816, 6.311], [10.334, 9.829, 8.19], [5.356, 10.391, 7.48], [4.13, 4.898, 8.908], [1.809, 9.721, 6.567], [1.552, 5.8, 10.51], [5.726, 6.712, 10.726], [3.577, 0.885, 5.775], [8.963, 1.237, 10.042], [3.732, 7.352, 14.15], [6.868, 2.72, 13.583], [8.545, 7.534, 8.16], [7.84, 5.487, 22.019], [7.469, 6.34, 17.759], [2.589, 6.606, 22.316], [2.684, 7.332, 19.951], [2.325, 9.234, 15.088], [9.591, 1.354, 22.317], [9.796, 6.588, 20.155], [7.838, 8.013, 21.827], [5.67, 8.338, 10.934], [4.339, 4.022, 23.416], [4.33, 2.766, 21.833], [6.089, 7.979, 23.779], [2.588, 1.357, 22.317], [1.823, 0.958, 17.216], [6.091, 6.605, 22.311], [4.338, 9.271, 23.414], [2.592, 5.172, 23.846], [5.447, 4.791, 17.119], [10.274, 6.088, 15.459], [0.836, 8.012, 21.83], [7.974, 7.279, 19.556], [0.847, 1.002, 19.065], [3.408, 3.037, 19.772], [6.092, 5.17, 23.839], [0.837, 2.763, 21.835], [0.84, 9.558, 19.204], [6.77, 9.905, 14.861], [6.09, 1.355, 22.316], [9.59, 2.727, 23.787], [2.586, 7.979, 23.785], [6.089, 10.419, 23.842], [2.59, 10.421, 23.843], [4.338, 0.24, 22.024], [7.838, 2.763, 21.832], [9.504, 1.1, 17.985], [0.651, 8.073, 15.833], [8.12, 2.011, 19.198], [0.628, 4.462, 19.95], [3.911, 8.186, 15.995], [4.154, 10.142, 12.876], [0.132, 3.804, 10.396], [0.839, 9.268, 23.414], [7.84, 9.267, 23.412], [9.59, 10.418, 23.844], [4.903, 7.363, 17.785], [2.152, 7.752, 17.176], [7.596, 8.773, 16.151], [8.807, 9.799, 17.306], [2.63, 1.259, 20.222], [7.84, 0.238, 22.025], [4.502, 8.069, 19.716], [4.885, 5.588, 13.83], [9.588, 7.976, 23.782], [0.919, 7.653, 18.993], [3.19, 4.888, 13.185], [7.841, 4.021, 23.412], [6.312, 1.284, 20.136], [9.588, 5.17, 23.841], [7.197, 3.347, 17.835], [0.84, 4.019, 23.419], [9.332, 3.802, 19.1], [6.088, 2.73, 23.784], [5.896, 3.922, 13.895], [0.84, 0.236, 22.024], [0.841, 5.485, 22.026], [2.588, 2.73, 23.789], [9.591, 6.604, 22.312], [4.331, 8.015, 21.83], [9.726, 1.443, 20.303], [4.338, 5.489, 22.024], [8.202, 9.062, 19.132], [1.494, 3.023, 18.869], [5.604, 6.712, 15.536], [0.2, 5.034, 13.331], [10.363, 9.869, 15.816], [0.608, 5.525, 18.246], [6.062, 6.89, 20.175], [5.141, 9.861, 19.243], [2.625, 8.586, 12.847], [6.985, 0.524, 18.102], [9.961, 7.956, 17.52], [7.026, 0.115, 11.458], [8.079, 2.93, 14.625], [6.097, 0.332, 19.133], [9.497, 4.59, 17.06], [1.628, 4.164, 11.971], [2.594, 4.696, 20.369], [0.259, 6.083, 14.134], [9.962, 2.53, 15.882], [8.211, 0.779, 15.58], [5.016, 9.721, 15.718], [5.879, 3.688, 17.826], [8.783, 2.021, 15.381], [1.447, 0.993, 15.29]]}, "structure_after_r2SCAN": {"cell_angstrom": [10.5, 10.5, 29.0], "elements": "O O O O Si O O Si Si Si O O Si O O O O Si Si O O O O O Si Si O Si O O O O O Si Si Si O Si Si Si Si O O O O O O Si O O O O O O O O O O Si Si Si O O Si O O Si O O O Si O O O Hf O O Hf O O O Hf O O Hf O Hf Hf O O O O Hf Hf Hf O O O Hf Hf O O O O O O O Hf Hf Hf Hf O O Hf Hf O O O O Hf O O Hf Hf O Hf O Hf O O O Hf O O O O O O Hf O O O O O O O O O O O Ce O O O O B Ce Ce O B O O O B B Ce", "tags": "0100101111100111011011101001101010000000011100100110101000010000011011102121121212222122211211122112222222111111122211111211211212121212222212111111111111111111111111", "positions_angstrom": [[6.782, 2.084, 7.394], [9.723, 6.283, 10.257], [2.41, 1.189, 8.191], [6.141, 0.869, 5.154], [0.764, 0.658, 12.222], [6.708, 7.78, 6.423], [3.8, 1.512, 14.41], [8.459, 0.996, 11.533], [0.263, 5.167, 9.699], [4.893, 1.074, 13.333], [5.864, 5.649, 12.043], [4.824, 8.987, 5.275], [7.979, 6.825, 6.841], [1.439, 7.081, 13.879], [4.582, 6.162, 9.796], [9.672, 0.358, 12.42], [10.348, 5.186, 8.076], [2.328, 0.424, 9.61], [8.485, 7.11, 9.723], [9.706, 1.882, 7.797], [1.128, 0.78, 10.628], [6.467, 1.135, 14.0], [7.412, 8.648, 13.28], [5.014, 4.557, 7.591], [4.743, 2.042, 10.441], [10.426, 5.354, 6.461], [1.465, 5.712, 6.009], [6.804, 5.947, 16.995], [2.18, 9.352, 9.218], [2.702, 5.34, 8.286], [7.143, 6.217, 9.846], [10.083, 3.88, 5.904], [5.943, 2.491, 18.416], [9.359, 0.531, 8.631], [7.016, 2.098, 5.781], [4.957, 0.007, 5.882], [5.346, 5.989, 5.333], [6.513, 0.741, 8.251], [1.21, 9.049, 7.914], [5.143, 7.518, 5.942], [9.977, 2.309, 6.25], [8.345, 8.379, 10.719], [7.964, 2.375, 12.231], [1.589, 9.941, 12.912], [9.336, 6.486, 5.965], [7.905, 10.429, 8.27], [3.646, 0.854, 10.382], [2.366, 6.455, 7.16], [0.948, 1.643, 5.915], [4.995, 2.125, 12.045], [5.993, 1.436, 9.627], [7.331, 5.355, 7.03], [1.206, 1.965, 13.038], [8.602, 1.874, 5.441], [4.149, 3.502, 9.868], [1.222, 7.476, 7.705], [6.362, 3.542, 5.381], [3.753, 7.246, 6.806], [2.174, 0.802, 6.595], [7.164, 8.895, 11.716], [5.979, 4.816, 6.311], [10.334, 9.829, 8.19], [5.356, 10.391, 7.48], [4.13, 4.898, 8.908], [1.809, 9.721, 6.567], [1.645, 5.623, 10.498], [5.849, 6.531, 10.725], [3.577, 0.885, 5.775], [9.11, 1.146, 10.089], [4.411, 7.149, 14.072], [7.34, 2.553, 13.726], [8.545, 7.534, 8.16], [8.928, 4.993, 21.947], [8.34, 6.026, 17.604], [3.676, 6.112, 22.244], [3.746, 6.881, 19.878], [3.006, 8.929, 15.076], [10.678, 0.86, 22.245], [10.808, 6.196, 20.088], [8.926, 7.519, 21.755], [5.799, 8.117, 11.172], [5.426, 3.528, 23.344], [5.418, 2.272, 21.761], [7.177, 7.484, 23.707], [3.676, 0.863, 22.245], [2.643, 0.52, 17.102], [7.178, 6.11, 22.239], [5.426, 8.777, 23.342], [3.679, 4.678, 23.774], [6.344, 4.419, 17.226], [10.96, 5.794, 15.502], [1.923, 7.518, 21.758], [9.022, 6.974, 19.456], [1.881, 0.545, 19.013], [4.502, 2.542, 19.724], [7.18, 4.676, 23.767], [1.925, 2.269, 21.763], [1.919, 9.108, 19.165], [7.424, 9.732, 14.934], [7.178, 0.861, 22.244], [10.677, 2.233, 23.715], [3.674, 7.485, 23.713], [7.177, 9.925, 23.77], [3.678, 9.927, 23.771], [5.426, -0.254, 21.952], [8.926, 2.268, 21.76], [10.476, 0.683, 17.924], [1.398, 7.703, 15.91], [9.162, 1.621, 19.198], [1.745, 3.962, 19.877], [4.689, 7.83, 15.982], [4.613, 10.049, 12.866], [0.173, 3.693, 10.362], [1.926, 8.774, 23.342], [8.927, 8.773, 23.34], [10.678, 9.923, 23.772], [5.8, 7.041, 17.735], [2.987, 7.338, 17.131], [8.334, 8.507, 16.081], [9.57, 9.465, 17.294], [3.687, 0.773, 20.144], [8.928, -0.256, 21.953], [5.556, 7.68, 19.685], [5.13, 5.232, 13.762], [10.676, 7.482, 23.71], [1.943, 7.211, 19.046], [3.375, 4.612, 13.252], [8.928, 3.527, 23.34], [7.367, 0.858, 20.097], [10.676, 4.676, 23.769], [8.21, 3.062, 17.888], [1.928, 3.525, 23.346], [10.36, 3.381, 19.13], [7.176, 2.236, 23.712], [6.317, 3.708, 14.011], [1.928, -0.258, 21.952], [1.929, 4.991, 21.953], [3.676, 2.236, 23.717], [10.679, 6.11, 22.24], [5.418, 7.521, 21.758], [10.781, 0.985, 20.232], [5.426, 4.995, 21.952], [9.04, 8.801, 19.164], [2.578, 2.545, 18.81], [6.187, 6.261, 15.496], [0.389, 4.984, 13.232], [11.057, 9.457, 15.819], [1.58, 5.077, 18.184], [7.132, 6.496, 20.082], [6.139, 9.488, 19.184], [3.157, 8.469, 12.933], [7.903, 0.222, 17.988], [10.757, 7.54, 17.651], [7.182, -0.001, 11.501], [8.541, 2.775, 14.779], [7.08, -0.04, 19.066], [10.259, 4.372, 17.175], [1.744, 3.966, 11.919], [3.693, 4.22, 20.288], [0.738, 5.894, 14.123], [10.524, 2.437, 15.941], [8.956, 0.577, 15.513], [5.696, 9.438, 15.789], [6.861, 3.302, 17.832], [9.36, 1.884, 15.433], [1.95, 0.726, 15.276]]}, "run_times": ["melt and quench of 2 cells with the learned potential PET-MAD, 64 runs (166 atoms): 3,548 to 6,232 s each on 4 vCPUs (AMD EPYC, Intel Xeon).", "r²SCAN relaxation, 127 runs (166 atoms): 503 to 9,206 s each on 16 vCPUs (AMD EPYC, Intel Xeon).", "HSE06 single point, 4 runs (166 atoms): 653 to 1,732 s each on 16 vCPUs (AMD EPYC, Intel Xeon)."]}